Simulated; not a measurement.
{"series": "A radical breaks one of a surface atom's bonds (the etchant: Cl; the surface: Si(100)-(2×1), with one Cl on each dimer atom; the site: 1; the atom's end groups at first: Cl; the atom that the radical attacks: the reacting one; the kind of bond: one to the solid; the earlier steps' gas: Cl₂)", "what_changes": "the number of earlier steps on that atom, and where an atom has unlike bonds the one that breaks", "about": "These values are gathered from the members' own records, and the series may have further members that aren't given here. A pair of members is compared in the methods that have both. The methods disagree on it if two put it in opposite orders, each by more than any stated margin, and it's otherwise too close to tell if one is within that margin. Signs are counted likewise. A percentage is null where the mean size is within the margin. Agreement between methods doesn't show that they're right.", "quantities": [{"quantity": "the barrier from the lowest earlier minimum on the surface to the saddle, in eV", "methods_and_checks": ["Plane-wave PAW DFT on slabs in the DFT code, with no zero-point terms. A learned potential proposed the structures, r²SCAN+rVV10 converged them, and any other method is a single point on those. For five abstractions of H from silanes and germane by H or Br atoms in the gas, whose measured activation energies are 0.03 to 0.22 eV, r²SCAN+rVV10 and HSE06-D3(BJ) gave no barrier, and CCSD(T) on r²SCAN+rVV10's paths was 67% too low, so all missed our mark. The highest step of one atom's removal didn't predict the measured activation energies of eight whole etches of Si and SiO₂, and missed our mark. Three of those, all by halogens or their atoms, had a stage for which no path to a stable product was found, and the other five were off by 0.8 eV on average (about 80%). RPBE has no dispersion term, so can put a state that dispersion binds, as it does a large adsorbed molecule, far too high. The methods' agreement is therefore also counted without it. A value “on a cluster” is a hybrid's on the slab, corrected to the named method on a cluster that is cut from it, and so isn't independent of that hybrid's."], "members": [{"member": "0, (*Si)₂(*SiCl)SiCl, bond to *Si (a back bond)", "note": "A path with no barrier was found. Its path was found by leading the etchant in along one line, and a free one may react elsewhere first."}, {"member": "0, (*Si)₂(*SiCl)SiCl, bond to *SiCl (a dimer bond)", "note": "A path with no barrier was found."}, {"member": "1, (*Si)₂SiCl₂, bond to *Si (a back bond)", "note": "Its own record lists a doubt. Its saddle is very loose, or another motion's. Its layer is crowded, and the value includes that strain or its relief. Its path was found by leading the etchant in along one line, and a free one may react elsewhere first.", "r²SCAN+rVV10": 0.12, "HSE06-D3(BJ)": 0.14, "rev-vdW-DF2": 0.12, "RPBE": 0.45, "ωB97M-V on a cluster": 0.01}, {"member": "2, (*Si)SiCl₃, bond to *Si (a back bond)", "note": "Its own record lists a doubt. Earlier steps left its group in a pit, and the value includes the relief of any strain there. Its layer is crowded, and the value includes that strain or its relief. Its path was found by leading the etchant in along one line, and a free one may react elsewhere first.", "r²SCAN+rVV10": 0.44, "CCSD(T) on a cluster": 0.62, "HSE06-D3(BJ)": 0.62, "rev-vdW-DF2": 0.34, "RPBE": 0.48, "ωB97M-V on a cluster": 0.63}], "agreement": {"margin": 0.03, "all methods but RPBE and ωB97M-V on a cluster and CCSD(T) on a cluster": {"on_each_member's_sign": {"agree": 2, "disagree": 0}, "on_each_pair's_order": {"agree": 1, "disagree": 0}}, "all methods": {"on_each_member's_sign": {"agree": 1, "disagree": 0, "too_close_to_tell": 1}, "on_each_pair's_order": {"agree": 0, "disagree": 0, "too_close_to_tell": 1}}, "HSE06-D3(BJ) against r²SCAN+rVV10": {"on_each_member's_sign": {"agree": 2, "disagree": 0}, "on_each_pair's_order": {"agree": 1, "disagree": 0}, "mean_difference": 0.1, "mean_absolute_difference_as_percent_of_the_mean_size": 35.7, "mean_absolute_difference_in_changes_between_members_as_percent_of_their_mean_size": 50.0}, "rev-vdW-DF2 against r²SCAN+rVV10": {"on_each_member's_sign": {"agree": 2, "disagree": 0}, "on_each_pair's_order": {"agree": 1, "disagree": 0}, "mean_difference": -0.05, "mean_absolute_difference_as_percent_of_the_mean_size": 17.9, "mean_absolute_difference_in_changes_between_members_as_percent_of_their_mean_size": 31.2}, "RPBE against r²SCAN+rVV10": {"on_each_member's_sign": {"agree": 2, "disagree": 0}, "on_each_pair's_order": {"agree": 0, "disagree": 0, "too_close_to_tell": 1}, "mean_difference": 0.185, "mean_absolute_difference_as_percent_of_the_mean_size": 66.1, "mean_absolute_difference_in_changes_between_members_as_percent_of_their_mean_size": 90.6}, "ωB97M-V on a cluster against r²SCAN+rVV10": {"on_each_member's_sign": {"agree": 1, "disagree": 0, "too_close_to_tell": 1}, "on_each_pair's_order": {"agree": 1, "disagree": 0}, "mean_difference": 0.04, "mean_absolute_difference_as_percent_of_the_mean_size": 53.6, "mean_absolute_difference_in_changes_between_members_as_percent_of_their_mean_size": 93.8}}}, {"quantity": "the largest rise on the whole way from the reactants to the products, any desorption included, in eV", "methods_and_checks": ["Plane-wave PAW DFT on slabs in the DFT code, with no zero-point terms. A learned potential proposed the structures, r²SCAN+rVV10 converged them, and any other method is a single point on those. For five abstractions of H from silanes and germane by H or Br atoms in the gas, whose measured activation energies are 0.03 to 0.22 eV, r²SCAN+rVV10 and HSE06-D3(BJ) gave no barrier, and CCSD(T) on r²SCAN+rVV10's paths was 67% too low, so all missed our mark. The highest step of one atom's removal didn't predict the measured activation energies of eight whole etches of Si and SiO₂, and missed our mark. Three of those, all by halogens or their atoms, had a stage for which no path to a stable product was found, and the other five were off by 0.8 eV on average (about 80%). RPBE has no dispersion term, so can put a state that dispersion binds, as it does a large adsorbed molecule, far too high. The methods' agreement is therefore also counted without it. A value “on a cluster” is a hybrid's on the slab, corrected to the named method on a cluster that is cut from it, and so isn't independent of that hybrid's."], "members": [{"member": "0, (*Si)₂(*SiCl)SiCl, bond to *Si (a back bond)", "note": "A path with no barrier was found. The rise from the adsorbed complex is unknown. Its path was found by leading the etchant in along one line, and a free one may react elsewhere first."}, {"member": "0, (*Si)₂(*SiCl)SiCl, bond to *SiCl (a dimer bond)", "note": "No saddle was found. Its own record lists a doubt.", "r²SCAN+rVV10": 0.0}, {"member": "1, (*Si)₂SiCl₂, bond to *Si (a back bond)", "note": "Its own record lists a doubt. Its saddle is very loose, or another motion's. Its layer is crowded, and the value includes that strain or its relief. Its path was found by leading the etchant in along one line, and a free one may react elsewhere first.", "r²SCAN+rVV10": 0.12, "HSE06-D3(BJ)": 0.14, "rev-vdW-DF2": 0.12, "RPBE": 0.45, "ωB97M-V on a cluster": 0.01}, {"member": "2, (*Si)SiCl₃, bond to *Si (a back bond)", "note": "Its own record lists a doubt. Earlier steps left its group in a pit, and the value includes the relief of any strain there. Its layer is crowded, and the value includes that strain or its relief. Its path was found by leading the etchant in along one line, and a free one may react elsewhere first.", "r²SCAN+rVV10": 0.44, "CCSD(T) on a cluster": 0.62, "HSE06-D3(BJ)": 0.62, "rev-vdW-DF2": 0.34, "RPBE": 0.48, "ωB97M-V on a cluster": 0.63}], "agreement": {"margin": 0.03, "all methods but RPBE and ωB97M-V on a cluster and CCSD(T) on a cluster": {"on_each_member's_sign": {"agree": 2, "disagree": 0}, "on_each_pair's_order": {"agree": 1, "disagree": 0}}, "all methods": {"on_each_member's_sign": {"agree": 1, "disagree": 0, "too_close_to_tell": 1}, "on_each_pair's_order": {"agree": 0, "disagree": 0, "too_close_to_tell": 1}}, "HSE06-D3(BJ) against r²SCAN+rVV10": {"on_each_member's_sign": {"agree": 2, "disagree": 0}, "on_each_pair's_order": {"agree": 1, "disagree": 0}, "mean_difference": 0.1, "mean_absolute_difference_as_percent_of_the_mean_size": 35.7, "mean_absolute_difference_in_changes_between_members_as_percent_of_their_mean_size": 50.0}, "rev-vdW-DF2 against r²SCAN+rVV10": {"on_each_member's_sign": {"agree": 2, "disagree": 0}, "on_each_pair's_order": {"agree": 1, "disagree": 0}, "mean_difference": -0.05, "mean_absolute_difference_as_percent_of_the_mean_size": 17.9, "mean_absolute_difference_in_changes_between_members_as_percent_of_their_mean_size": 31.2}, "RPBE against r²SCAN+rVV10": {"on_each_member's_sign": {"agree": 2, "disagree": 0}, "on_each_pair's_order": {"agree": 0, "disagree": 0, "too_close_to_tell": 1}, "mean_difference": 0.185, "mean_absolute_difference_as_percent_of_the_mean_size": 66.1, "mean_absolute_difference_in_changes_between_members_as_percent_of_their_mean_size": 90.6}, "ωB97M-V on a cluster against r²SCAN+rVV10": {"on_each_member's_sign": {"agree": 1, "disagree": 0, "too_close_to_tell": 1}, "on_each_pair's_order": {"agree": 1, "disagree": 0}, "mean_difference": 0.04, "mean_absolute_difference_as_percent_of_the_mean_size": 53.6, "mean_absolute_difference_in_changes_between_members_as_percent_of_their_mean_size": 93.8}}}, {"quantity": "the saddle's energy from the gas, in eV", "methods_and_checks": ["Plane-wave PAW DFT on slabs in the DFT code, with no zero-point terms. A learned potential proposed the structures, r²SCAN+rVV10 converged them, and any other method is a single point on those. For five abstractions of H from silanes and germane by H or Br atoms in the gas, whose measured activation energies are 0.03 to 0.22 eV, r²SCAN+rVV10 and HSE06-D3(BJ) gave no barrier, and CCSD(T) on r²SCAN+rVV10's paths was 67% too low, so all missed our mark. The highest step of one atom's removal didn't predict the measured activation energies of eight whole etches of Si and SiO₂, and missed our mark. Three of those, all by halogens or their atoms, had a stage for which no path to a stable product was found, and the other five were off by 0.8 eV on average (about 80%). RPBE has no dispersion term, so can put a state that dispersion binds, as it does a large adsorbed molecule, far too high. The methods' agreement is therefore also counted without it. A value “on a cluster” is a hybrid's on the slab, corrected to the named method on a cluster that is cut from it, and so isn't independent of that hybrid's."], "members": [{"member": "0, (*Si)₂(*SiCl)SiCl, bond to *Si (a back bond)", "note": "A path with no barrier was found. Its path was found by leading the etchant in along one line, and a free one may react elsewhere first."}, {"member": "0, (*Si)₂(*SiCl)SiCl, bond to *SiCl (a dimer bond)", "note": "A path with no barrier was found."}, {"member": "1, (*Si)₂SiCl₂, bond to *Si (a back bond)", "note": "Its own record lists a doubt. Its saddle is very loose, or another motion's. Its layer is crowded, and the value includes that strain or its relief. Its path was found by leading the etchant in along one line, and a free one may react elsewhere first.", "r²SCAN+rVV10": -0.32, "HSE06-D3(BJ)": -0.19, "rev-vdW-DF2": -0.45, "RPBE": 0.13, "ωB97M-V on a cluster": -0.12}, {"member": "2, (*Si)SiCl₃, bond to *Si (a back bond)", "note": "Its own record lists a doubt. Earlier steps left its group in a pit, and the value includes the relief of any strain there. Its layer is crowded, and the value includes that strain or its relief. Its path was found by leading the etchant in along one line, and a free one may react elsewhere first.", "r²SCAN+rVV10": 0.06, "CCSD(T) on a cluster": 0.48, "HSE06-D3(BJ)": 0.32, "rev-vdW-DF2": -0.14, "RPBE": 0.33, "ωB97M-V on a cluster": 0.41}], "agreement": {"margin": 0.03, "all methods but RPBE and ωB97M-V on a cluster and CCSD(T) on a cluster": {"on_each_member's_sign": {"agree": 1, "disagree": 1}, "on_each_pair's_order": {"agree": 1, "disagree": 0}}, "all methods": {"on_each_member's_sign": {"agree": 0, "disagree": 2}, "on_each_pair's_order": {"agree": 1, "disagree": 0}}, "HSE06-D3(BJ) against r²SCAN+rVV10": {"on_each_member's_sign": {"agree": 2, "disagree": 0}, "on_each_pair's_order": {"agree": 1, "disagree": 0}, "mean_difference": 0.195, "mean_absolute_difference_as_percent_of_the_mean_size": 102.6, "mean_absolute_difference_in_changes_between_members_as_percent_of_their_mean_size": 34.2}, "rev-vdW-DF2 against r²SCAN+rVV10": {"on_each_member's_sign": {"agree": 1, "disagree": 1}, "on_each_pair's_order": {"agree": 1, "disagree": 0}, "mean_difference": -0.165, "mean_absolute_difference_as_percent_of_the_mean_size": 86.8, "mean_absolute_difference_in_changes_between_members_as_percent_of_their_mean_size": 18.4}, "RPBE against r²SCAN+rVV10": {"on_each_member's_sign": {"agree": 1, "disagree": 1}, "on_each_pair's_order": {"agree": 1, "disagree": 0}, "mean_difference": 0.36, "mean_absolute_difference_as_percent_of_the_mean_size": 189.5, "mean_absolute_difference_in_changes_between_members_as_percent_of_their_mean_size": 47.4}, "ωB97M-V on a cluster against r²SCAN+rVV10": {"on_each_member's_sign": {"agree": 2, "disagree": 0}, "on_each_pair's_order": {"agree": 1, "disagree": 0}, "mean_difference": 0.275, "mean_absolute_difference_as_percent_of_the_mean_size": 144.7, "mean_absolute_difference_in_changes_between_members_as_percent_of_their_mean_size": 39.5}}}, {"quantity": "the adsorption energy, in eV", "methods_and_checks": ["Plane-wave PAW DFT on slabs in the DFT code, with no zero-point terms. A learned potential proposed the structures, r²SCAN+rVV10 converged them, and any other method is a single point on those. For five abstractions of H from silanes and germane by H or Br atoms in the gas, whose measured activation energies are 0.03 to 0.22 eV, r²SCAN+rVV10 and HSE06-D3(BJ) gave no barrier, and CCSD(T) on r²SCAN+rVV10's paths was 67% too low, so all missed our mark. The highest step of one atom's removal didn't predict the measured activation energies of eight whole etches of Si and SiO₂, and missed our mark. Three of those, all by halogens or their atoms, had a stage for which no path to a stable product was found, and the other five were off by 0.8 eV on average (about 80%). RPBE has no dispersion term, so can put a state that dispersion binds, as it does a large adsorbed molecule, far too high. The methods' agreement is therefore also counted without it. A value “on a cluster” is a hybrid's on the slab, corrected to the named method on a cluster that is cut from it, and so isn't independent of that hybrid's."], "members": [{"member": "0, (*Si)₂(*SiCl)SiCl, bond to *Si (a back bond)", "note": "Its own record lists a doubt.", "r²SCAN+rVV10": -0.26, "CCSD(T) on a cluster": -0.11, "rev-vdW-DF2": -0.4, "ωB97M-V on a cluster": -0.11}, {"member": "0, (*Si)₂(*SiCl)SiCl, bond to *SiCl (a dimer bond)", "note": "Its own record lists a doubt.", "r²SCAN+rVV10": -0.3, "CCSD(T) on a cluster": -0.07, "HSE06-D3(BJ)": -0.23, "rev-vdW-DF2": -0.41, "RPBE": -0.12, "ωB97M-V on a cluster": -0.14}, {"member": "1, (*Si)₂SiCl₂, bond to *Si (a back bond)", "note": "Its own record lists a doubt. Its layer is crowded, and the value includes that strain or its relief.", "r²SCAN+rVV10": -0.44, "HSE06-D3(BJ)": -0.33, "rev-vdW-DF2": -0.58, "RPBE": -0.31, "ωB97M-V on a cluster": -0.13}, {"member": "2, (*Si)SiCl₃, bond to *Si (a back bond)", "note": "Its own record lists a doubt. Earlier steps left its group in a pit, and the value includes the relief of any strain there. Its layer is crowded, and the value includes that strain or its relief.", "r²SCAN+rVV10": -0.38, "CCSD(T) on a cluster": -0.14, "HSE06-D3(BJ)": -0.3, "rev-vdW-DF2": -0.48, "RPBE": -0.14, "ωB97M-V on a cluster": -0.22}]}, {"quantity": "the reaction energy, in eV", "methods_and_checks": ["Plane-wave PAW DFT on slabs in the DFT code, with no zero-point terms. A learned potential proposed the structures, r²SCAN+rVV10 converged them, and any other method is a single point on those. For five abstractions of H from silanes and germane by H or Br atoms in the gas, whose measured activation energies are 0.03 to 0.22 eV, r²SCAN+rVV10 and HSE06-D3(BJ) gave no barrier, and CCSD(T) on r²SCAN+rVV10's paths was 67% too low, so all missed our mark. The highest step of one atom's removal didn't predict the measured activation energies of eight whole etches of Si and SiO₂, and missed our mark. Three of those, all by halogens or their atoms, had a stage for which no path to a stable product was found, and the other five were off by 0.8 eV on average (about 80%). RPBE has no dispersion term, so can put a state that dispersion binds, as it does a large adsorbed molecule, far too high. The methods' agreement is therefore also counted without it. A value “on a cluster” is a hybrid's on the slab, corrected to the named method on a cluster that is cut from it, and so isn't independent of that hybrid's."], "members": [{"member": "0, (*Si)₂(*SiCl)SiCl, bond to *Si (a back bond)", "note": "Its own record lists a doubt.", "r²SCAN+rVV10": -1.44, "CCSD(T) on a cluster": -1.16, "HSE06-D3(BJ)": -1.37, "rev-vdW-DF2": -1.44, "RPBE": -0.69, "ωB97M-V on a cluster": -1.34}, {"member": "0, (*Si)₂(*SiCl)SiCl, bond to *SiCl (a dimer bond)", "note": "Its own record lists a doubt.", "r²SCAN+rVV10": -1.6, "CCSD(T) on a cluster": -1.4, "HSE06-D3(BJ)": -1.6, "rev-vdW-DF2": -1.57, "RPBE": -0.74, "ωB97M-V on a cluster": -1.57}, {"member": "1, (*Si)₂SiCl₂, bond to *Si (a back bond)", "note": "Its own record lists a doubt. Its layer is crowded, and the value includes that strain or its relief.", "r²SCAN+rVV10": -2.63, "HSE06-D3(BJ)": -2.57, "rev-vdW-DF2": -2.47, "RPBE": -1.9, "ωB97M-V on a cluster": -2.58}, {"member": "2, (*Si)SiCl₃, bond to *Si (a back bond)", "note": "Its own record lists a doubt. Earlier steps left its group in a pit, and the value includes the relief of any strain there. Its layer is crowded, and the value includes that strain or its relief.", "r²SCAN+rVV10": -4.49, "HSE06-D3(BJ)": -4.2, "rev-vdW-DF2": -4.28, "RPBE": -5.95}], "agreement": {"margin": 0.03, "all methods but CCSD(T) on a cluster and RPBE and ωB97M-V on a cluster": {"on_each_member's_sign": {"agree": 4, "disagree": 0}, "on_each_pair's_order": {"agree": 6, "disagree": 0}}, "all methods": {"on_each_member's_sign": {"agree": 4, "disagree": 0}, "on_each_pair's_order": {"agree": 6, "disagree": 0}}, "HSE06-D3(BJ) against r²SCAN+rVV10": {"on_each_member's_sign": {"agree": 4, "disagree": 0}, "on_each_pair's_order": {"agree": 6, "disagree": 0}, "mean_difference": 0.105, "mean_absolute_difference_as_percent_of_the_mean_size": 4.1, "mean_absolute_difference_in_changes_between_members_as_percent_of_their_mean_size": 8.6}, "rev-vdW-DF2 against r²SCAN+rVV10": {"on_each_member's_sign": {"agree": 4, "disagree": 0}, "on_each_pair's_order": {"agree": 6, "disagree": 0}, "mean_difference": 0.1, "mean_absolute_difference_as_percent_of_the_mean_size": 3.9, "mean_absolute_difference_in_changes_between_members_as_percent_of_their_mean_size": 7.5}, "RPBE against r²SCAN+rVV10": {"on_each_member's_sign": {"agree": 4, "disagree": 0}, "on_each_pair's_order": {"agree": 6, "disagree": 0}, "mean_difference": 0.22, "mean_absolute_difference_as_percent_of_the_mean_size": 37.4, "mean_absolute_difference_in_changes_between_members_as_percent_of_their_mean_size": 68.6}, "ωB97M-V on a cluster against r²SCAN+rVV10": {"on_each_member's_sign": {"agree": 3, "disagree": 0}, "on_each_pair's_order": {"agree": 3, "disagree": 0}, "mean_difference": 0.06, "mean_absolute_difference_as_percent_of_the_mean_size": 3.2, "mean_absolute_difference_in_changes_between_members_as_percent_of_their_mean_size": 5.9}, "CCSD(T) on a cluster against r²SCAN+rVV10": {"on_each_member's_sign": {"agree": 2, "disagree": 0}, "on_each_pair's_order": {"agree": 1, "disagree": 0}, "mean_difference": 0.24, "mean_absolute_difference_as_percent_of_the_mean_size": 15.8, "mean_absolute_difference_in_changes_between_members_as_percent_of_their_mean_size": 50.0}}}]}